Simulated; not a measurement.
{"formula": "Co6OF11", "space_group": "P1", "property": "effective masses", "method": {"name": "r²SCAN+U without spin–orbit coupling or phonons, as the bare bands' conductivity masses, averaged over each edge's carriers at 300 K", "program": "The DFT code and BoltzTraP2 26.3.1"}, "notes": ["A carrier's mass is the harmonic mean over directions.", "The distance to the next band is the least at one k-point, among the states within 0.1 eV of the edge.", "A density-of-states mass is that of one band with both spins which would hold as many carriers.", "The moments are held in their order, which a real crystal may have lost at 300 K. Another order, even of nearly the same energy, can halve or double a heavy mass.", "Values are capped at 50 mₑ. A heavier mass is only rough, and the interpolation's noise can make it far too light.", "The calculated cell is nearly 3 copies of a smaller one. That folds the bands, so the next band can be the same one, brought from another wavevector.", "These masses can depend strongly on the U, and with the same U two codes differed by a quarter in one of our tests. Real carriers in such a crystal may hop as small polarons, which are left out.", "The remaining notes are on the crystal's structure and ground state.", "In our tests on five chlorides and bromides, the gap in r²SCAN with a U was up to 1.5 eV too narrow. We have tested no fluoride, whose gap may be several eV too narrow.", "r²SCAN+U can choose the wrong magnetic order, or give one to a crystal that really has none."], "caution": "Some of these results are doubtful; see the notes after them.", "values": {"electron_mass_mₑ": 37, "electron_masses_by_direction_mₑ": {"along [1−10]": 13, "at 15° from the normal to the ab plane": "over 50", "at 19° from [110]": "over 50"}, "electron_density_of_states_mass_mₑ": 17, "effective_density_of_conduction_states_at_300_K_per_cm3": 1.8e+21, "distance_to_the_next_conduction_band_of_its_spin_eV": 0.17, "distance_to_the_conduction_bottom_of_the_other_spin_eV": 2.06, "hole_mass_mₑ": 30, "hole_masses_by_direction_mₑ": {"at 16° from the normal to the ac plane": 20, "at 16° from a": 28, "at 6° from c": "over 50"}, "hole_density_of_states_mass_mₑ": 14, "effective_density_of_valence_states_at_300_K_per_cm3": 1.3e+21, "distance_to_the_next_valence_band_of_its_spin_eV": 0.04, "distance_to_the_valence_top_of_the_other_spin_eV": 0.08}, "structure": {"cell": {"a": 4.659, "b": 5.642, "c": 7.865, "alpha": 87.69, "beta": 89.33, "gamma": 89.05}, "sites": [["Co", "1a", 0, 0, 0], ["Co", "1a", 0.0009, 0.3345, 0.6677], ["Co", "1a", 0.029, 0.6471, 0.3236], ["Co", "1a", 0.4855, 0.503, 0.0097], ["Co", "1a", 0.4949, 0.1737, 0.3315], ["Co", "1a", 0.5107, 0.8301, 0.6622], ["O", "1a", 0.2929, 0.4661, 0.2368], ["F", "1a", 0.1916, 0.6385, 0.5639], ["F", "1a", 0.196, 0.9586, 0.2349], ["F", "1a", 0.1977, 0.2958, 0.8977], ["F", "1a", 0.3056, 0.8001, 0.8964], ["F", "1a", 0.3124, 0.1317, 0.5656], ["F", "1a", 0.6932, 0.5335, 0.7737], ["F", "1a", 0.6953, 0.201, 0.1007], ["F", "1a", 0.7159, 0.8629, 0.4258], ["F", "1a", 0.8032, 0.702, 0.1055], ["F", "1a", 0.8006, 0.3778, 0.4361], ["F", "1a", 0.8082, 0.0337, 0.7655]], "relaxed_in": "r²SCAN+U (U = 2.3 eV on Co)", "starting_structure": "a calculated one from the Alexandria database"}, "ground_state": {"method": "r²SCAN+U", "program": "dft", "energy_above_hull_meV_per_atom": 24, "magnetic_order": "ferrimagnetic", "kind_of_order_is_decided_in_this_method": false}, "notes_on_the_results": {"notes": ["Electrons: 13.2 mₑ along [1−10], 200 at 15° from the normal to the ab plane and 760 at 19° from [110], with a harmonic mean of 36.5. Their density-of-states mass, that of one band with both spins which would hold as many carriers as all their valleys do, is 17.4 mₑ. At the edge's own wavevector, the next band of its spin lies 0.25 eV higher. Among the states within 0.1 eV of the edge, that vertical distance falls to about 0.17 eV. The other spin's edge lies about 2.06 eV higher.", "Holes: 20.3 mₑ at 16° from the normal to the ac plane, 28.3 at 16° from a and 70 at 6° from c, with a harmonic mean of 30.4. Their density-of-states mass, that of one band with both spins which would hold as many carriers as all their valleys do, is 13.7 mₑ. At the edge's own wavevector, the next band of its spin lies 0.22 eV lower. Among the states within 0.1 eV of the edge, that vertical distance falls to about 0.04 eV. The other spin's edge lies about 0.08 eV lower.", "The gap of these bands, 1.60 eV, is well under HSE06's, 2.75, but HSE06 can overstate the gaps of such compounds, so either may be the nearer."], "on_the_method": {"known_error": "We have no test on magnets or on bands as narrow as its electrons' and holes', whose masses depend strongly on the functional and the U, and whose real carriers often hop as small polarons."}}, "run_times": {"this_property": ["r²SCAN+U single point with band energies, 5 runs (18 atoms, 180 k-points, spin-polarised): from 40 s (bands at 1 k-point) to 2.1 min (bands at 320 k-points) on 16 vCPUs (AMD EPYC), summing to 7.0 min.", "BoltzTraP2, band interpolation and Boltzmann transport (18 atoms, 12 bands, 391 irreducible k-points): 6 s on 4 vCPUs (AMD EPYC).", "Together these used 1.9 vCPU-hours."]}}